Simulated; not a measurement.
{"formula": "SrYAgCl6", "space_group": "P-31c", "property": "refractive index and optical absorption", "method": {"name": "r²SCAN+rVV10 by independent particles, moved to HSE06's gap, without excitons, local fields, phonons or spin–orbit coupling", "program": "dft", "known_error": "In our tests on 54 crystals with direct gaps over 1.2 eV, it missed the refractive index measured below the gap by 3% on average, while Abbe numbers were about a quarter too high, and absorption near the edge was often only half the measured."}, "notes": ["The onsets rest on HSE06's gap, which is too narrow in such halides, and leave out excitons, which lower a real edge and so take back part of that error. In our tests on five, that gap lay from 1.5 eV under the measured edge of absorption to 0.3 above it.", "The remaining notes are on the crystal's structure and ground state.", "r²SCAN+rVV10 puts Cu's and Ag's filled d levels too high, so such a compound's gap is typically 1 to 2 eV too narrow, and can close."], "values": {"refractive_index_at_long_wavelengths": 1.74, "electronic_permittivity": 3.03, "refractive_index_at_589_nm": 1.77, "refractive_index_at_589_nm_by_polarisation": {"across c": 1.77, "along c": 1.76}, "birefringence_at_long_wavelengths": 0.013, "birefringence_at_589_nm": 0.014, "abbe_number": 41, "onset_of_direct_absorption_at_1_per_μm_eV": 5.41, "onset_above_band_gap_eV": 0.08, "onset_of_direct_absorption_at_10_per_μm_eV": 5.58, "direct_absorption_at_589_nm_per_μm": 0, "efficiency_of_an_ideal_solar_cell_0.5_μm_thick_by_direct_absorption_percent": 0.0}, "structure": {"cell": {"a": 6.811, "c": 12.606}, "sites": [["Ag", "2c", "1/3", "2/3", 0.25], ["Sr", "2b", 0, 0, 0], ["Y", "2d", "2/3", "1/3", 0.25], ["Cl", "12i", 0.0112, 0.3559, 0.6291]], "relaxed_in": "r²SCAN+rVV10", "starting_structure": "a calculated one from the Alexandria database"}, "ground_state": {"method": "r²SCAN+rVV10", "program": "dft", "energy_above_hull_meV_per_atom": 35, "magnetic_order": "none"}, "notes_on_the_results": {"notes": ["Every transition is moved up by 1.08 eV, which makes the least direct gap 5.37 eV, as in HSE06. The band gap in HSE06 is 5.33 eV, and without phonons nothing is absorbed between the two.", "The transition across r²SCAN+rVV10's least direct gap, at Γ, is weak: its Kane energy 2|p|²/m is 0.13 eV, as a mean over polarisations (0.20 across c and 0.00 along c). That is summed over the 2 transitions within about 0.03 eV of the lowest. The first transition at that point whose mean Kane energy is 1 eV or more lies 1.41 eV higher.", "Some polarisation reaches 1 per μm at 5.40 eV, and at 5.50 eV all of them do, a spread of 0.10 eV. By axis, it is first reached at 5.40 eV across c and 5.50 eV along c.", "Up to 12 eV, the mean ε₂, smoothed by 0.1 eV, has peaks of 0.67 at 5.6 eV, 0.90 at 6.6 eV, 4.3 at 7.4 eV and 4.1 at 9.2 eV."]}, "run_times": {"this_property": ["HSE06 single point with band energies (18 atoms, 12 k-points, bands at 5 k-points): 43 s on 16 vCPUs (Intel Xeon).", "r²SCAN+rVV10 single point with independent-particle optics (18 atoms, 48 k-points, 192 bands, k·p interpolation between the k-points): 2.5 min on 4 vCPUs (Intel Xeon).", "r²SCAN+rVV10 single point with independent-particle optics (18 atoms, 48 k-points, 1 k-point for the optics, 64 empty bands): 53 s on 4 vCPUs (Intel Xeon).", "Together these used 25 vCPU-minutes."]}}